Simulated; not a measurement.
{"formula": "PbGe3S4", "space_group": "Pm", "property": "effective masses", "method": {"name": "r²SCAN+rVV10 without spin–orbit coupling or phonons, as the bare bands' conductivity masses, averaged over each edge's carriers at 300 K", "program": "The DFT code and BoltzTraP2 26.3.1", "known_error": "Without spin–orbit coupling, masses in compounds of Tl, Pb, Bi, Po or At can be far off, and in our tests on two lead chalcogenides were about four times the measured ones or more."}, "notes": ["The layers lie in the ab plane.", "A carrier's mass is the harmonic mean over directions.", "The distance to the next band is the least at one k-point, among the states within 0.1 eV of the edge.", "Spin–orbit coupling on its heavy atoms can change the masses markedly.", "Coordinates of k are in the reciprocal axes of the conventional cell.", "The remaining notes are on the crystal's structure and ground state.", "Without spin–orbit coupling, the gap in r²SCAN+rVV10 of a compound of Pb, Bi or Po can be far wider than the real one, as it is in PbTe and Bi₂Te₃.", "With spin–orbit coupling a gap in r²SCAN+rVV10 is usually too narrow, so it needn't be nearer the real one than the gap without."], "structure": {"cell": {"a": 4.401, "b": 3.731, "c": 10.764, "beta": 90.17}, "sites": [["Pb", "1a", 0, 0, 0], ["Ge", "1a", 0.2403, 0, 0.5006], ["Ge", "1b", 0.5288, 0.5, 0.7297], ["Ge", "1b", 0.749, 0.5, 0.2502], ["S", "1a", 0.3978, 0, 0.2727], ["S", "1a", 0.8875, 0, 0.7442], ["S", "1b", 0.4408, 0.5, 0.9492], ["S", "1b", 0.8881, 0.5, 0.4629]], "relaxed_in": "r²SCAN+rVV10", "starting_structure": "a calculated one, made by putting other elements into a structure from the Materials Project or the Crystallography Open Database and relaxing it with the learned potential PET-OMat"}, "values": {"electron_mass_mₑ": 0.83, "electron_masses_by_direction_mₑ": {"at 8° from [10−1]": 0.48, "at 31° from the normal to the bc plane": 0.91, "along b": 2.3}, "electron_mass_within_layers_mₑ": 1.1, "electron_density_of_states_mass_mₑ": 1.7, "effective_density_of_conduction_states_at_300_K_per_cm3": 5.5e+19, "conduction_bottom_at": "zone-boundary point k = (0, 0.5, 0)", "distance_to_the_next_conduction_band_eV": 0.16, "hole_mass_mₑ": 0.93, "hole_masses_by_direction_mₑ": {"at 15° from a": 0.64, "along b": 0.72, "at 15° from the normal to the ab plane": 3.5}, "hole_mass_within_layers_mₑ": 0.7, "hole_density_of_states_mass_mₑ": 1.3, "effective_density_of_valence_states_at_300_K_per_cm3": 3.9e+19, "valence_top_at": "zone-boundary point k = (0.5, 0, 0)", "distance_to_the_next_valence_band_eV": 0.37}, "ground_state": {"method": "r²SCAN+rVV10", "program": "dft", "energy_above_hull_meV_per_atom": 55, "magnetic_order": "none"}, "run_times": {"this_property": ["r²SCAN+rVV10 single point with band energies, 2 runs (8 atoms, 60 k-points): 7 s (bands at 1 k-point) and 20 s (bands at 88 k-points) on 4 vCPUs (Intel Xeon).", "r²SCAN+rVV10 single point with band energies, 4 runs (8 atoms, 60 k-points): from 11 s (bands at 320 k-points) to 16 s (bands at 262 k-points) on 16 vCPUs (Intel Xeon), summing to 54 s.", "BoltzTraP2, band interpolation and Boltzmann transport (8 atoms, 4 bands, 597 irreducible k-points): 6 s on 4 vCPUs (AMD EPYC).", "Together these used 17 vCPU-minutes."]}}